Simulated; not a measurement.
{"formula": "Sc2CrVO6", "space_group": "R3", "property": "Bader charges", "method": {"name": "r²SCAN+U (U = 1 eV on Cr and 1 eV on V), with Bader's analysis of the density", "program": "our DFT code", "known_error": "In our tests on over 100 crystals, our DFT code's and VASP's mean charges of an element differed by 0.01 e in the median, and by about 0.3 e at most, in perchlorates, where our DFT code's match a calculation with all the electrons."}, "notes": ["A Bader charge is not an oxidation state: in a salt it's usually smaller, and in an alloy it also counts how the atoms share the space.", "Our own script averages the atoms' charges, and gives any maximum of the density on a bond between two like atoms of a non-metal or metalloid to those atoms.", "The remaining notes are on the crystal's structure and ground state.", "In our tests on oxides, the gap in r²SCAN with a U missed measured ones by 0.5 eV on average, and was about as often too wide as too narrow.", "r²SCAN+U can choose the wrong magnetic order, or give one to a crystal that really has none."], "values": {"mean_charges_e": {"Sc": 2.1, "Cr": 1.86, "V": 1.95, "O": -1.33}, "mean_basin_volumes_Å3": {"Sc": 8.5, "Cr": 7.8, "V": 7.9, "O": 12.4}}, "structure": {"cell": {"a": 5.179, "c": 13.837}, "sites": [["Sc", "3a", 0, 0, 0], ["Sc", "3a", 0, 0, 0.4996], ["Cr", "3a", 0, 0, 0.7069], ["V", "3a", 0, 0, 0.2096], ["O", "9b", 0.0454, 0.6912, 0.7779], ["O", "9b", 0.0473, 0.3572, 0.2791]], "relaxed_in": "r²SCAN+U (U = 1 eV on Cr and 1 eV on V)", "starting_structure": "a calculated one from the Alexandria database"}, "ground_state": {"method": "r²SCAN+U", "program": "our DFT code", "energy_above_hull_meV_per_atom": 36, "magnetic_order": "antiferromagnetic"}, "run_times": {"this_property": ["Our DFT code, r²SCAN+U single point with Bader charges (20 atoms, 196 k-points, spin-polarised): 29 s on 16 vCPUs (AMD EPYC)."]}}